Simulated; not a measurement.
{"formula": "Mo3Sn", "space_group": "Pm-3n", "property": "surface energy and work function", "of": {"face": "(1 1 1)", "termination": "half a plane of Sn, with 3 Mo at 0.73 Å beneath it as cut"}, "method": {"name": "r²SCAN on a slab", "program": "dft", "known_error": "In our r²SCAN tests, work functions were 0.2 eV too low on average and up to 0.7 (37 faces of 16 crystals), and five elements' mean surface energies within 21% of measurement; compounds' are untested."}, "notes": ["The surface stress is rough: in our test on one face of a metal, it went from 0.8 to 1.9 N/m with the mesh and the thickness.", "The cut leaves half of one plane on each side, and a face that ends in a whole plane can have very different values.", "The cut breaks 33.4 Mo–Mo (2.55 to 3.12 Å) and 26.7 Mo–Sn (2.85 Å) bonds per nm², for the two new faces together.", "The slab is bare and stoichiometric. A learned potential (PET-OMat) chose its cut and starting positions, from which r²SCAN relaxed it. A reconstruction may have been missed, and no other thickness was tried.", "The values leave out spin–orbit coupling.", "The remaining notes are on the crystal's structure and ground state.", "r²SCAN puts grey tin, the reference for Sn, about 0.1 eV per atom too far below white tin, the metal (against the real difference in Mehl et al., arXiv:2010.07168). So a metal's formation energy can be about 0.1 eV too high for each Sn atom, as our fit to measured intermetallics also finds, with a wide scatter. That changes its energy above the hull only where elemental Sn is a competing phase."], "structure": {"cell": {"a": 5.093}, "sites": [["Mo", "6c", 0.25, 0, 0.5], ["Sn", "2a", 0, 0, 0]], "relaxed_in": "r²SCAN", "starting_structure": "a calculated one from the Materials Project", "slab": {"atoms": 64, "thickness_A": 11.8, "surface_cell": {"a": 7.2, "b": 12.47, "gamma": 90.0}}}, "values": {"surface_energy_J_per_m2": 2.6, "work_function_eV": 4.22, "tensile_surface_stress_averaged_over_directions_N_per_m": 2.3, "outer_atoms_move_out_from_slab_middle_A": {"Sn": 0.07}}, "ground_state": {"method": "r²SCAN", "program": "dft", "energy_above_hull_meV_per_atom": 55, "magnetic_order": "none"}, "notes_on_the_results": {"notes": ["Another cut of this face gives 2.63 J/m², as the mean of its two sides.", "Another cut of this face gives 2.49 J/m²."]}, "run_times": {"this_property": ["The learned potential PET-OMat, first guess at the structure, which DFT may not use (8 atoms): 6 s on 4 vCPUs (Intel Xeon).", "The learned potential PET-OMat, screening and relaxations of candidate slabs, 3 runs (at most 112 atoms): from 35 s (1 face) to 2.3 min (8 faces) on 16 vCPUs, summing to 3.5 min.", "r²SCAN relaxation in a fixed cell, 7 runs (cell with vacuum): from 2.0 min (24 atoms, 40 k-points, 6 steps) to 28 min (64 atoms, 15 k-points, 8 steps) on 16 vCPUs, summing to 56 min.", "r²SCAN single point, 9 runs: from 17 s (16 atoms, 832 k-points) to 16 min (64 atoms, 40 k-points, cell with vacuum) on 16 vCPUs, summing to 29 min.", "r²SCAN single point, 3 runs (8 atoms): from 28 s (1,573 k-points) to 75 s (1,584 k-points) on 4 vCPUs (Intel Xeon), summing to 2.9 min.", "Together these used 24 vCPU-hours.", "These runs were for 7 cuts of its faces together."]}}